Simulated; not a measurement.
{"formula": "ZnAl2SeS3", "space_group": "P1", "property": "Seebeck coefficient against doping and temperature", "of": {"carriers": "electrons"}, "method": {"name": "Boltzmann equation at a constant relaxation time, on HSE06's bands with spin–orbit coupling, as our own script fitted them to its levels and r²SCAN's", "program": "The DFT code and BoltzTraP2 26.3.1", "known_error": "In our only tests with gaps over 1 eV in r²SCAN, on three oxides and TiCoSb, whose gaps reach 2.2 eV, it fell short of all 14 measured coefficients, typically by a third."}, "notes": ["BoltzTraP2 interpolated the bands from 575 k-points that symmetry leaves distinct, and misses further points near the edges by about 1 meV.", "Each mass is that of one parabolic band with as many electrons and the same conductivity or Seebeck coefficient.", "The values without an axis are for grains of all orientations side by side. In so low a symmetry the axes are the conductivity's principal ones, which are found anew at each doping and temperature.", "While one sign of carrier conducts, the coefficient depends on how the relaxation time changes with energy, and not on its length. The second set of values has scattering in proportion to the density of states, which in doped crystals missed measurements by more, nearly always falling short, and sometimes had the wrong sign.", "Doping only moves the Fermi level in the static crystal's bands, which is crude at 10²¹ per cm³. Phonon drag and polarons are left out, and whether the crystal can be so doped or so heated isn't calculated.", "The remaining notes are on the crystal's structure and ground state.", "The gap in r²SCAN is typically 20 to 30% too narrow, by our tests."], "values": {"net_doping_per_cm3": [1e+18, 1e+19, 1e+20, 1e+21], "seebeck_coefficient_microvolt_per_K": {"300 K": [-373, -190, -93, -33], "600 K": [-510, -320, -170, -66], "900 K": [-600, -404, -229, -96]}, "seebeck_coefficient_with_scattering_by_density_of_states_microvolt_per_K": {"300 K": [-314, -130, -20, -13], "600 K": [-408, -215, -69, -26], "900 K": [-479, -285, -119, -39]}, "seebeck_coefficient_by_axis_microvolt_per_K": {"best conducting": {"300 K": [-365, -180, -78, -32], "600 K": [-487, -296, -150, -65], "900 K": [-577, -382, -212, -96]}, "second": {"300 K": [-376, -193, -97, -34], "600 K": [-518, -327, -176, -69], "900 K": [-608, -413, -237, -102]}, "third": {"300 K": [-396, -215, -115, -33], "600 K": [-551, -358, -193, -64], "900 K": [-628, -431, -244, -89]}}, "conductivity_over_relaxation_time_1e18_per_ohm_m_s": {"300 K": [0.081, 0.79, 7.1, 60], "600 K": [0.074, 0.73, 6.9, 59], "900 K": [0.069, 0.68, 6.6, 57]}, "conductivity_over_relaxation_time_by_axis_1e18_per_ohm_m_s": {"best conducting": {"300 K": [0.13, 1.3, 9.4, 64], "600 K": [0.11, 1.0, 8.6, 63], "900 K": [0.089, 0.88, 7.9, 62]}, "second": {"300 K": [0.069, 0.67, 6.5, 59], "600 K": [0.065, 0.65, 6.3, 59], "900 K": [0.063, 0.63, 6.2, 57]}, "third": {"300 K": [0.041, 0.42, 5.4, 56], "600 K": [0.049, 0.5, 5.6, 55], "900 K": [0.054, 0.54, 5.6, 53]}}, "fermi_level_above_the_conduction_band_bottom_eV": {"300 K": [-0.05, 0.02, 0.16, 0.43], "600 K": [-0.16, -0.03, 0.13, 0.42], "900 K": [-0.31, -0.12, 0.08, 0.4]}, "conductivity_mass_in_electron_masses": {"300 K": [0.35, 0.36, 0.4, 0.47], "600 K": [0.38, 0.39, 0.41, 0.48], "900 K": [0.41, 0.41, 0.43, 0.49]}, "seebeck_mass_in_electron_masses": {"300 K": [0.39, 0.41, 0.71, 1.1], "600 K": [0.57, 0.6, 0.79, 1.1], "900 K": [0.76, 0.77, 0.88, 1.1]}, "highest_power_factor_over_relaxation_time_1e10_W_per_m_K2_s": {"300 K": 8.1, "600 K": 27, "900 K": 53}, "doping_at_that_power_factor_per_cm3": {"300 K": 3e+20, "600 K": 5e+20, "900 K": 7e+20}, "seebeck_coefficient_at_that_power_factor_microvolt_per_K": {"300 K": -62, "600 K": -96, "900 K": -110}, "with_a_coefficient_of_at_least_100_microvolt_per_K": {"highest_power_factor_over_relaxation_time_1e10_W_per_m_K2_s": {"300 K": 5.3, "600 K": 27}, "doping_at_that_power_factor_per_cm3": {"300 K": 7e+19, "600 K": 4e+20}, "seebeck_coefficient_at_that_power_factor_microvolt_per_K": {"300 K": -100, "600 K": -102}}, "gap_of_these_bands_eV": 3.87}, "structure": {"cell": {"a": 5.372, "b": 5.39, "c": 6.426, "alpha": 113.88, "beta": 114.01, "gamma": 90.69}, "sites": [["Zn", "1a", 0, 0, 0], ["Al", "1a", 0.5086, 0.491, 0.0001], ["Al", "1a", 0.7641, 0.2562, 0.5094], ["Se", "1a", 0.3849, 0.8654, 0.2738], ["S", "1a", 0.1333, 0.1308, 0.7469], ["S", "1a", 0.6261, 0.6108, 0.747], ["S", "1a", 0.875, 0.3784, 0.2555]], "relaxed_in": "r²SCAN", "starting_structure": "a calculated one from the Open Quantum Materials Database"}, "ground_state": {"method": "r²SCAN", "program": "dft", "energy_above_hull_meV_per_atom": 8, "magnetic_order": "none"}, "notes_on_the_results": {"notes": ["The bands are r²SCAN's, corrected by a fit to HSE06's own levels at 71 k-points. Near the edges the fit misses a point that is left out of it by about 4 meV, on average.", "The bands have a gap of 3.87 eV, against a gap of 3.34 eV in r²SCAN with spin–orbit coupling.", "Within 0.3 eV of their bottom, the conduction bands have minima at Γ (one valley), at Γ (one valley, 0.11 eV higher), at the zone-boundary point k = (0, 0, 0.5) (one valley, 0.15 eV higher) and at the zone-boundary point k = (0, 0, 0.5) (one valley, 0.19 eV higher). Here k is in the reciprocal axes of the conventional cell. Valleys with a barrier of under 15 meV between them count as one.", "The highest power factor is sought among the dopings of 10¹⁷ to 10²¹ per cm³ that give the coefficient the carriers' own sign, and leave the Fermi level within 0.5 eV of the gap. At 300 and 600 K its coefficient is under 100 μV/K in size, so the carriers' own conduction of heat would leave a poor thermoelectric."]}, "run_times": {"this_property": ["r²SCAN+SOC single point with band energies, 7 runs (7 atoms, 72 k-points): from 9 s (bands at 21 k-points) to 24 s (bands at 148 k-points) on 16 vCPUs, summing to 1.9 min.", "Gaussian-process model of a hybrid's correction to the bands, 3 runs: 5 to 6 s each on 4 vCPUs (Intel Xeon), summing to 16 s.", "HSE06+SOC single point with band energies, 2 runs (7 atoms, 45 k-points, light settings): 70 s (bands at 20 k-points) and 76 s (bands at 28 k-points) on 16 vCPUs (AMD EPYC).", "BoltzTraP2, band interpolation and Boltzmann transport (7 atoms, 16 bands, 575 irreducible k-points): 14 s on 4 vCPUs (Intel Xeon).", "BoltzTraP2, band interpolation and search for valleys (7 atoms, 16 bands, 575 irreducible k-points): 10 s on 4 vCPUs (Intel Xeon).", "Together these used 71 vCPU-minutes."]}}